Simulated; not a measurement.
{"formula": "NaSi3BO8", "space_group": "P-1", "property": "relaxed structure and ground state", "method": {"name": "B3LYP", "program": "dft", "in_general": "The crystal is relaxed with density functional theory in a plane-wave PAW code, using B3LYP, a hybrid functional that was fitted to molecules, with a fifth of exact exchange, with spin. DFT starts from a learned potential's guess (PET-MAD or PET-OMat) where that lies near the starting structure, and from the starting structure too where the guess goes far. A few collinear magnetic orders are tried wherever a moment survives, and the relaxation keeps the starting symmetry unless such an order lowers it. All this is at 0 K, for perfectly ordered crystals, without zero-point energy, spin–orbit coupling, a Hubbard U or long-range dispersion forces. Here r²SCAN relaxes each crystal first and searches its magnetic orders. B3LYP then relaxes it again on a coarser k-mesh, and its energy is corrected to the usual mesh by the change that r²SCAN shows between the two. In HSE06, where we tested it, that leaves an error of about 2 meV per atom in an insulator, and up to 20 in a metal. Where both functionals give a crystal no moments and a gap of over 0.15 eV, and r²SCAN shows that the coarser mesh displaces its structure, that is corrected in the same way."}, "values": {"volume_Å3_per_atom": 11.65, "density_g_per_cm3": 2.7, "formation_energy_eV_per_atom": -2.863, "band_gap_eV": 7.29, "least_direct_gap_eV": 7.39, "magnetic_order": "none"}, "structure": {"cell": {"a": 6.858, "b": 7.277, "c": 7.502, "alpha": 115.01, "beta": 100.82, "gamma": 106.95}, "sites": [["Na", "2i", 0.1327, 0.2614, 0.2502], ["Si", "2i", 0.2101, 0.8178, 0.1969], ["Si", "2i", 0.3209, 0.8073, 0.6008], ["Si", "2i", 0.3557, 0.556, 0.8238], ["B", "2i", 0.2224, 0.1767, 0.8507], ["O", "2i", 0.0045, 0.1444, 0.8701], ["O", "2i", 0.21, 0.7125, 0.3502], ["O", "2i", 0.2116, 0.9488, 0.74], ["O", "2i", 0.236, 0.658, 0.9838], ["O", "2i", 0.275, 0.2934, 0.7385], ["O", "2i", 0.2768, 0.5813, 0.6164], ["O", "2i", 0.3823, 0.3032, 0.0694], ["O", "2i", 0.4169, 0.0603, 0.3236]], "relaxed_in": "B3LYP", "starting_structure": "a measured one from the Crystallography Open Database", "before_relaxation": {"space_group": "P-1", "cell": {"a": 6.808, "b": 7.206, "c": 7.439, "alpha": 115.3, "beta": 100.71, "gamma": 106.94}, "sites": [["Na", "2i", 0.133, 0.2657, 0.2507], ["Si", "2i", 0.2097, 0.8155, 0.1962], ["Si", "2i", 0.3203, 0.8046, 0.601], ["Si", "2i", 0.3544, 0.5492, 0.8202], ["B", "2i", 0.2215, 0.1737, 0.8505], ["O", "2i", 0.0037, 0.144, 0.8714], ["O", "2i", 0.206, 0.7088, 0.3492], ["O", "2i", 0.2116, 0.9438, 0.746], ["O", "2i", 0.2336, 0.651, 0.9812], ["O", "2i", 0.2733, 0.2833, 0.7303], ["O", "2i", 0.2757, 0.5744, 0.6118], ["O", "2i", 0.3829, 0.309, 0.0718], ["O", "2i", 0.4171, 0.0601, 0.3241]]}}, "measured": ["Measured at an unlisted temperature: a = 6.808 Å, b = 7.206 Å, c = 7.439 Å, α = 115.30°, β = 100.71° and γ = 106.94° (Fleet, American Mineralogist 77, 76, 1992; COD 9001401). The relaxed volume is 2.8% larger. In the measured cell, the relaxed fractional coordinates put every atom within 0.07 Å of its measured place."], "notes_on_the_results": {"notes": ["Relaxed NaSi₃BO₈: space group P-1, 26 atoms in the primitive cell, 11.65 Å³ per atom, 2.70 g/cm³", "Neighbours: Na has 8 O (5 at 2.40 to 2.50 and 3 at 2.86 to 3.14 Å) [2 more O at 3.49 to 3.50 Å]. Si1, Si2 and Si3 have 4 O at 1.60 to 1.65 Å [SiO₄ tetrahedron, angles 104 to 115°]. B has 4 O (1 at 1.45, 2 at 1.48 and 1 at 1.49 Å). O1 has 1 B at 1.49 Å, 1 Si at 1.60 Å (B–O–Si 143°) and 2 Na at 2.49 and 2.50 Å. O2, O4 and O8 have 2 Si at 1.61 to 1.63 Å (136 to 159° apart) and 1 Na at 2.86 to 3.14 Å. O3 and O7 have 1 B at 1.48 Å, 1 Si at 1.60 to 1.62 Å (B–O–Si 134 to 142°) and 1 Na at 2.40 to 2.44 Å. O5 has 1 B at 1.45 Å and 1 Si at 1.61 Å (B–O–Si 128°). O6 has 2 Si at 1.64 and 1.65 Å (130° apart) and 1 Na at 2.48 Å. The shortest Si–Si distance is 2.98 Å, Na–B 3.01 Å, Na–Si 3.29 Å and Na–Na 3.63 Å.", "Formation energy: −2.863 eV per atom, from bcc Na (space group Im-3m), Si (space group Fd-3m), α-rhombohedral B (space group R-3m) and O₂ molecules.", "Magnetism: no moments.", "r²SCAN had relaxed the crystal to 11.31 Å³ per atom.", "Band gap (B3LYP): 7.29 eV, indirect, from the zone-boundary point k = (0.5, −0.5, 0) to Γ. The least direct gap is 7.39 eV, at Γ. On this structure r²SCAN's gap is 5.82 eV, and its least direct gap is 5.91 eV. Here k is in the reciprocal axes of the conventional cell."]}, "run_times": {"this_calculation": ["The learned potential PET-MAD, first guess at the structure, which DFT may not use (26 atoms): 19 s on 4 vCPUs (Intel Xeon).", "r²SCAN single point, 3 runs (26 atoms): from 11 s (36 k-points, spin-polarised) to 15 s (150 k-points) on 16 vCPUs (Intel Xeon), summing to 40 s.", "r²SCAN single point (26 atoms, 18 k-points): 5 s on 4 vCPUs (AMD EPYC).", "r²SCAN relaxation (26 atoms, 36 k-points, 4 steps): 8 s on 16 vCPUs (Intel Xeon).", "B3LYP relaxation (26 atoms, 18 k-points, 6 steps): 55 s on 16 vCPUs (Intel Xeon).", "r²SCAN single point with band energies, 2 runs (26 atoms, 36 k-points): 7 s (bands at 29 k-points) and 39 s (bands at 155 k-points) on 16 vCPUs (Intel Xeon).", "B3LYP single point with band energies (26 atoms, 3×3×3 k-mesh, bands at 1 k-point): 15 s on 16 vCPUs (AMD EPYC).", "Together these used 45 vCPU-minutes."]}}